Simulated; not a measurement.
{"formula": "Rb3Cd2NiCl9", "space_group": "P-3m1", "property": "altermagnetism and spin splitting", "method": {"name": "r²SCAN+U+rVV10 (U = 2.4 eV on Ni)", "program": "dft", "known_error": "Its classing of a given order agreed with a second analysis for all 137 antiferromagnets in our tests, so it is as sure as the calculated order and structure."}, "notes": ["These values belong to the calculated collinear order, which may well not be the real one, and another order would have others.", "The remaining notes are on the crystal's structure and ground state.", "In our tests on five chlorides and bromides, the gap in r²SCAN with a U was up to 1.5 eV too narrow.", "r²SCAN+U+rVV10 can choose the wrong magnetic order, or give one to a crystal that really has none."], "structure": {"cell": {"a": 7.154, "c": 8.769}, "sites": [["Rb", "1a", 0, 0, 0], ["Rb", "2d", "1/3", "2/3", 0.3333], ["Cd", "2d", "1/3", "2/3", 0.8229], ["Ni", "1b", 0, 0, 0.5], ["Cl", "3e", 0.5, 0, 0], ["Cl", "6i", 0.1595, 0.8405, 0.6582]], "relaxed_in": "r²SCAN+U+rVV10 (U = 2.4 eV on Ni)", "starting_structure": "a calculated one from the Alexandria database"}, "values": {"is_altermagnet": false, "largest_spin_moment_within_a_sphere_μB": 1.68}, "ground_state": {"method": "r²SCAN+U+rVV10", "program": "dft", "energy_above_hull_meV_per_atom": 31, "magnetic_order": "antiferromagnetic"}, "notes_on_the_results": {"notes": ["In the calculated order, spins are opposed in 2/3 of the Ni–Ni pairs at 7.15 Å and in none at 8.77 Å. The real crystal's pattern can be another.", "It isn't an altermagnet, since a translation takes one spin's atoms to the other's, which makes the two spins' bands the same at every k-point. None of the orders that were searched is one."]}}